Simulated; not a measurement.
{"formula": "Zr3Cu", "space_group": "Cmcm", "property": "Bader charges", "method": {"name": "r²SCAN, with Bader's analysis of the density", "program": "our DFT code", "known_error": "In our tests on over 100 crystals, our DFT code's and VASP's mean charges of an element differed by 0.01 e in the median, and by about 0.3 e at most, in perchlorates, where our DFT code's match a calculation with all the electrons."}, "notes": ["Sites are numbered by element in the order of the structure's list, and are given only where an element's atoms differ by 0.05 e or more.", "A Bader charge is not an oxidation state: in a salt it's usually smaller, and in an alloy it also counts how the atoms share the space.", "Our own script averages the atoms' charges, and gives any maximum of the density on a bond between two like atoms of a non-metal or metalloid to those atoms.", "Electrons between the atoms, as in an electride, count as an atom's unless the density has a maximum there."], "caution": "The crystal's structure or ground state is in some doubt; see the notes after the results.", "values": {"mean_charges_e": {"Zr": 0.54, "Cu": -1.62}, "charges_of_unlike_sites_e": {"Zr1": 0.78, "Zr2": 0.42}, "mean_basin_volumes_Å3": {"Zr": 20.3, "Cu": 20.8}}, "structure": {"cell": {"a": 3.249, "b": 10.785, "c": 9.333}, "sites": [["Zr", "4c", 0, 0.0735, 0.25], ["Zr", "8f", 0, 0.3669, 0.0429], ["Cu", "4c", 0, 0.7763, 0.25]], "relaxed_in": "r²SCAN", "starting_structure": "a calculated one from the Alexandria database"}, "ground_state": {"method": "r²SCAN", "program": "our DFT code", "energy_above_hull_meV_per_atom": 44, "magnetic_order": "none"}, "notes_on_the_results": {"notes": ["The remaining notes are on the crystal's structure and ground state.", "Another structure of this formula, one from Alexandria in space group P4/mmm, lies 19 meV per atom below the crystal."]}, "run_times": {"this_property": ["Our DFT code, r²SCAN single point with Bader charges (8 atoms, 576 k-points): 56 s on 4 vCPUs (Intel Xeon)."]}}